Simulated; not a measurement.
{"fragment": "CH3CH2O", "formula": "C2H5O", "covered_by": "O*, 10 in the cell, or 9.8 a nm²", "face": "Ru(0001)", "about": "Part of a network of reactions for the thermal atomic layer deposition of Ru on itself. The slab was cut from the crystal at rev-vdW-DF2's lattice (a = 2.711, c = 4.276 Å), and is 6.4 Å thick, with its lowest 50% of atoms held. In rev-vdW-DF2's tests of this slab with Cl, CO and an adatom, a finer k-mesh than the energies' moved an energy of adsorption by up to 0.01 eV (0.5%), a wider cell (where the site was the same) by 0.01 eV (0.6%), and more held layers by 0.07 eV (3.3%), where the percentages are of those energies' mean size.", "method": "Plane-wave PAW DFT in our DFT code. rev-vdW-DF2 made the structures and vibrations, from starts that learned potentials proposed, and r²SCAN+rVV10, optB88-vdW and RPBE are single points on those structures. optB88-vdW is close kin to rev-vdW-DF2, so their agreement shows little. RPBE has no dispersion, so it binds large fragments too weakly, to the slab and to each other. A star marks what is adsorbed. Energies are electronic, with no zero-point energy unless they say so. PET-MAD ran with D3 dispersion. The slab is Ru64, with its lowest 32 atoms held, in a cell of 1.02 nm² by 25 Å, with a dipole correction. Its k-mesh is 2×2 shifted for structures and 3×3 shifted for energies, which are extrapolated from a Gaussian smearing of 0.2 eV. Each energy had a search for lower electronic states. rev-vdW-DF2's also tested for a magnet, and the other methods have spin only where it found one. In a bond or a structure the slab's atoms are marked (s) and the layer's (l), and z is from the slab's highest atom under the layer alone. Atoms count as bonded within 1.22 times the sum of their covalent radii plus 0.1 Å, and hollows of different stacking aren't told apart. Wavenumbers are with the slab held still, so by the reduced mass the stretch of a bond to one of its atoms is too low, by up to about half where that atom is much the lighter. The layer is held still too, so the stretch of a heavy atom's bond to one of its light atoms can be several times too low. The layer's copies are spectators, and whatever the equation names is added to them. Every structure has that same count, which stay whole on the slab but are arranged anew, and its energy is taken against the layer alone, as its own search arranged it, which needn't be the lowest way. What is added can squeeze the spectators into the rest of a small cell, which can cost more than on a wide face at this coverage. Only a metal atom that is added, bare or in a complex, may bond to spectators, and not if one of its ligands is their like. Any other bond to one counts as another species, and so as another step. Whether such a layer would form, or last at a process's temperature, isn't tested here.", "the_layer_alone_in_rev-vdW-DF2": {"copies_by_their_bonds": {"O to 3 Ru": 10}}, "known_errors": ["Against 9 binding energies of H, O and small molecules on Ru, Rh and Ir, derived from measurements, the mean absolute error was 0.33 eV (29% of the mean size) in rev-vdW-DF2, 0.49 (43%) in r²SCAN+rVV10, 0.33 (29%) in optB88-vdW and 0.29 (25%) in RPBE. In rev-vdW-DF2, all of them were too strong. RPBE's error is mostly that of NH₃ and two alkanes, which it binds too weakly or not at all. In rev-vdW-DF2, 7 differences between them of over 0.2 eV (0.61 on average) were 25% off, and 100% had the right sign. So rev-vdW-DF2 missed our pass mark (0.2 eV and 25%, with differences under 50% off and 85% right in sign). Trends between faces are barely tested. No measured case had a halogen, a precursor or a large ligand, or was on Mo or a compound.", "That check is of clean faces. Among spectators only two values were checked, water's binding among O on Ru and CO's barrier to burning among O on Rh (with 0.44 of a layer, against the measured 0.5), and the mean absolute error was 0.18 eV (20% of the mean size) in rev-vdW-DF2, 0.33 (37%) in r²SCAN+rVV10, 0.18 (21%) in optB88-vdW and 0.27 (30%) in RPBE. These are too few for a pass.", "A lower arrangement may exist. A fragment that is no step's reactant has seldom had such a start.", "Of 161 random states and tops on covered faces, a search twice as long from another seed found one lower by over 0.1 eV for 29 (18%), by 1.12 eV at most, and only a higher one for 25. It found one for 1 of the 2 that had none.", "In 14 random cases with no spin in the narrower cells, VASP's r²SCAN+rVV10 gave the saddles' heights over their two ends within 0.008 eV of this program's on average (1.0% of their mean size), and 0.04 eV at worst."], "search": "The learned potential PET-MAD relaxed 72 starts, and then 48 changes to the lowest. Some were set aside, as it broke up (4 starts); it bonded to a spectator (1 start). Another learned potential relaxed the lowest again. DFT relaxed 5 of the proposed structures.", "reaction": "2 CH4(g) + H2O(g) → CH3CH2O* + 2.5 H2(g)", "its_energy_eV": {"covered": {"rev-vdW-DF2": 1.08, "r²SCAN+rVV10": 1.08, "optB88-vdW": 0.99, "RPBE": 2.32, "range": "1.33 eV, 97% of their mean size (0.09 eV without RPBE)", "signs": "agree"}, "clean": {"rev-vdW-DF2": 0.7, "r²SCAN+rVV10": 0.72, "optB88-vdW": 0.62, "RPBE": 1.83}}, "rise_from_the_clean_face_eV": {"rev-vdW-DF2": 0.38, "r²SCAN+rVV10": 0.35, "optB88-vdW": 0.37, "RPBE": 0.48, "range": "0.13 eV, 33% of their mean size (0.03 eV without RPBE)", "signs": "agree"}, "in_rev-vdW-DF2": {"bonded": "O to 3 Ru", "bonded_on_the_clean_face": "O to 3 Ru", "bonds_to_the_slab_Å": {"O8–Ru(s)": [2.11, 2.12, 2.12]}, "own_bonds_Å": {"C1–H2": 1.1, "C1–H3": 1.1, "C1–H4": 1.1, "C1–C5": 1.51, "C5–H6": 1.1, "C5–H7": 1.1, "C5–O8": 1.46}, "bader_charge_e": -0.33, "bader_charges_e": {"C1": 0.02, "H2": 0.03, "H3": 0.02, "H4": 0.03, "C5": 0.43, "H6": 0.05, "H7": 0.05, "O8": -0.97}, "work_function_eV": {"the_layer_alone": 6.38, "with_it": 5.45}, "wavenumbers_cm-1": "62 71 79 208 240 332 361 506 784 852 974 1072 1119 1248 1326 1360 1428 1431 1446 2943 2955 2989 3022 3038", "to_the_nearest_spectators_Å": ["H2–O(l) 2.59", "H4–O(l) 2.61", "O8–O(l) 3.07"], "structure_Å": "C1 0.00 0.00 3.43; H2 0.93 0.51 3.13; H3 -0.03 -0.04 4.53; H4 -0.87 0.58 3.10; C5 -0.05 -1.41 2.89; H6 -0.98 -1.94 3.16; H7 0.82 -2.01 3.21; O8 -0.01 -1.39 1.44; Ru(s) -0.01 -2.88 -0.08; Ru(s) -1.29 -0.63 -0.06; Ru(s) 1.27 -0.62 -0.06; O(l) 2.59 0.27 1.16; O(l) -2.59 0.18 1.17; O(l) -0.06 -4.45 1.14"}, "run_times": ["a search for a fragment's layers with the learned potential PET-MAD (82 atoms): 707 s on 16 vCPUs (AMD EPYC).", "anneals by molecular dynamics, and relaxations with a learned potential, and not DFT (74 atoms): 107 s on one shared H100.", "relaxations with a learned potential, and not DFT, 2 runs (74 to 82 atoms): 1 s each on one shared H100.", "rev-vdW-DF2 relaxation of a slab in our DFT code, 9 runs (74 to 82 atoms): 36 to 534 s each on 16 vCPUs (AMD EPYC, Intel Xeon).", "rev-vdW-DF2 single point on a slab in our DFT code, with a search for lower electronic states, 4 runs (74 to 82 atoms): 19 to 423 s each on 16 vCPUs (AMD EPYC, Intel Xeon).", "a search for a fragment's poses with the learned potential PET-MAD (72 atoms): 322 s on 16 vCPUs (AMD EPYC).", "a search for a fragment's poses among spectators with the learned potential PET-MAD (82 atoms): 286 s on 16 vCPUs (AMD EPYC).", "r²SCAN+rVV10 single point on a slab in our DFT code, with a search for lower electronic states, 2 runs (74 to 82 atoms): 116 to 234 s each on 16 vCPUs (AMD EPYC, Intel Xeon).", "optB88-vdW single point on a slab in our DFT code, with a search for lower electronic states, 2 runs (74 to 82 atoms): 38 to 65 s each on 16 vCPUs (AMD EPYC).", "RPBE single point on a slab in our DFT code, with a search for lower electronic states, 2 runs (74 to 82 atoms): 33 to 72 s each on 16 vCPUs (AMD EPYC, Intel Xeon).", "rev-vdW-DF2 force constants of an adsorbate by finite differences in our DFT code, 2 runs (82 atoms): 350 to 562 s each on 16 vCPUs (AMD EPYC)."]}